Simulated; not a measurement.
{"formula": "TlSrTiCl6", "space_group": "Cc", "property": "relaxed structure and formation energy", "method": {"name": "r²SCAN+U+rVV10 (U = 1.4 eV on Ti)", "program": "our DFT code", "known_error": "On oxides and halides with a U in our tests, it missed measured formation enthalpies by 0.03 eV per atom and volumes by 2% on average. Its competing phases and elements may have used any of our builds. Put on one zero, their energies agreed within 0.13 meV per atom in nine of ten, but about one magnetic run in fifty ended in another state."}, "notes": ["A learned potential took the relaxation's first steps, and DFT finished it. No distortion of lower symmetry was looked for, except any that an order of spins or orbitals brings, so the crystal may be unstable against one.", "The values with spin–orbit coupling rest on a further run, with no atom moved and the spins started along c. All the others leave it out. In our tests on six compounds, our DFT code and VASP differed by 0.01 eV per atom on average in the coupling's effect on the formation energy.", "The hull is built from a list of measured and predicted phases of these elements, in the same method. Most of those were relaxed by a learned potential and then loosely by DFT, which in a few left the potential's cell as it was.", "The energies of the metals with a U, and of O₂, F₂ and Cl₂, each have a shift that is fitted to measured formation enthalpies.", "A label such as Cl1 counts that element's sites, in the structure's order.", "Our list of phases has no other structure of this formula, so none was compared.", "In our tests on five chlorides and bromides, the gap in r²SCAN with a U was up to 1.5 eV too narrow.", "r²SCAN+U+rVV10 can choose the wrong magnetic order, or give one to a crystal that really has none.", "A U can give moments to a compound with one d electron that really has none, as it does the metal SrVO₃, and VO₂, whose ions really pair.", "With a U, an order of the d orbitals can distort a crystal far more than it really does."], "caution": "Some of these results are doubtful; see the notes after them.", "structure": {"cell": {"a": 6.834, "b": 12.068, "c": 11.212, "beta": 90.28}, "sites": [["Tl", "4a", 0, 0.0009, 0], ["Sr", "4a", 0.0009, 0.3341, 0.2942], ["Ti", "4a", 0.0014, 0.3328, 0.86], ["Cl", "4a", 0.0762, 0.1641, 0.7465], ["Cl", "4a", 0.2033, 0.4538, 0.7417], ["Cl", "4a", 0.2058, 0.125, 0.2443], ["Cl", "4a", 0.2719, 0.2787, 0.9867], ["Cl", "4a", 0.2858, 0.2714, 0.4894], ["Cl", "4a", 0.4484, 0.0032, 0.4848]], "relaxed_in": "r²SCAN+U+rVV10 (U = 1.4 eV on Ti)", "before_relaxation": {"source": "a calculated one from the Alexandria database", "space_group": "P-31c", "cell": {"a": 7.106, "c": 13.419}, "sites": [["Tl", "2b", 0, 0, 0], ["Sr", "2c", "1/3", "2/3", 0.25], ["Ti", "2d", "2/3", "1/3", 0.25], ["Cl", "12i", 0.0484, 0.3921, 0.6434]]}}, "values": {"formation_energy_eV_per_atom": -2.036, "energy_above_hull_meV_per_atom": 36, "band_gap_eV": 1.67, "gap_is_direct": false, "least_direct_gap_eV": 1.7, "density_g_per_cm3": 3.97, "volume_Å3_per_atom": 25.69, "magnetic_order": "ferromagnetic", "kind_of_order_is_decided_in_this_method": false, "net_moment_μB_per_formula_unit": 1.0, "formation_energy_with_spin_orbit_eV_per_atom": -2.015, "band_gap_with_spin_orbit_eV": 1.66, "dimensions_of_bonding": 3, "is_polar": true, "nearest_neighbours_Å": {"Ti–Cl": 2.41, "Sr–Cl": 2.94, "Tl–Cl": 3.07}, "neighbours": {"Tl": "9 Cl at 3.07 to 3.57 Å [3 more Cl at 3.77 to 3.84 Å]", "Sr": "6 Cl at 2.94 to 3.02 Å", "Ti": "6 Cl at 2.41 to 2.46 Å [TiCl₆ octahedron, angles 85 to 95°]", "Cl1, Cl2 and Cl3": "1 Ti at 2.41 to 2.46 Å, 1 Sr at 2.94 to 2.97 Å and 2 Tl at 3.42 to 3.57 Å", "Cl4, Cl5 and Cl6": "1 Ti at 2.42 to 2.45 Å, 1 Sr at 2.98 to 3.02 Å and 1 Tl at 3.07 to 3.12 Å"}, "lowest_mixture_of_other_formulas": [{"formula": "Tl3Ti2Cl9", "space_group": "Cmc2_1", "share_of_atoms": 0.518, "formation_energy_eV_per_atom": -1.616, "structure_is_by_analogy": true}, {"formula": "SrCl2", "space_group": "Pnma", "share_of_atoms": 0.333, "formation_energy_eV_per_atom": -2.857, "structure_is_by_analogy": true}, {"formula": "TiCl3", "space_group": "C2/m", "share_of_atoms": 0.148, "formation_energy_eV_per_atom": -1.898, "structure_is_from": "the Materials Project"}], "energy_above_that_mixture_meV_per_atom": 36}, "notes_on_the_results": {"notes": ["The lowest orders that were compared lie within 1 meV per magnetic atom of each other, so in this method the crystal would order only below about 10 K, if at all, unless other pairs of spins couple more strongly.", "The crystal's relaxation moved far from the starting structure.", "The crystal's relaxation began in space group P-31c with 18 atoms in the primitive cell, and didn't keep that symmetry.", "Through its 9 Cl, Tl shares faces with 2 Tl, edges with 3 Sr and 3 Ti, and corners with 3 Sr and 3 Ti. Through its 6 Cl, Sr shares edges with 3 Tl and 3 Ti, and corners with 3 Tl. Through its 6 Cl, Ti shares edges with 3 Tl and 3 Sr, and corners with 3 Tl.", "The formation energy is relative to hcp Tl, fcc Sr (ferromagnetic in r²SCAN+rVV10, unlike the real metal; the moments lower that metal by about 8 meV per Sr atom), Ti's fitted energy and Cl₂'s fitted energy.", "The SrCl₂ in the mixture lies 9 meV per atom below a measured form, which is in space group Fm-3m (COD 1541509).", "The magnetic order is undecided, since the lowest states are too close to rank with confidence.", "The gap depends on the order: in r²SCAN+U+rVV10 and on the same k-points, another state, with opposed spins and no net moment, has a gap that is 0.08 eV wider.", "Occupations of the d shells' natural orbitals, out of 1 for each spin, with U = 1.4 eV on Ti: Ti, majority 0.99, 0.27, 0.24, 0.11, 0.10 and minority 0.23, 0.22, 0.09 × 2, 0.07.", "The electrons with a U may settle in several states, and this is the lowest that a search found in this cell. The orbitals with a U have less symmetry than the starting structure, and the atoms were free to follow.", "The band gap is indirect, from the zone-boundary point k = (0, 1, 0) to Γ. Both edges of the gap belong to the majority spin. The least direct gap within one spin lies at the zone-boundary point k = (0, 1, 0). Here k is in the reciprocal axes of the conventional cell."]}, "run_times": {"relaxation_and_ground_state": ["The learned potential PET-MAD, first guess at the structure, which DFT may not use (18 atoms): 17 s on 4 vCPUs (AMD EPYC).", "Our DFT code, r²SCAN+U+rVV10 single point (18 atoms, 32 k-points, spin-polarised): 1.7 min on 4 vCPUs (Intel Xeon).", "Our DFT code, r²SCAN+U+rVV10 single point (36 atoms, 50 k-points, spin-polarised, light settings): 75 s on 16 vCPUs (Intel Xeon).", "Our DFT code, r²SCAN+U+rVV10 search for the lowest filling of the orbitals, 3 runs (18 atoms, spin-polarised, light settings): from 55 s (12 k-points) to 12 min (2×2×2 k-mesh) on 4 vCPUs (Intel Xeon), summing to 22 min.", "Our DFT code, r²SCAN+U+rVV10 single point, 10 runs (18 atoms): from 18 s (24 k-points, light settings) to 3.0 min (32 k-points, spin-polarised) on 4 vCPUs (Intel Xeon), summing to 12 min.", "Our DFT code, r²SCAN+U+rVV10 single point, 20 runs (spin-polarised, light settings): from 11 s (18 atoms, 24 k-points) to 2.5 min (36 atoms, 54 k-points) on 16 vCPUs, summing to 12 min.", "Our DFT code, r²SCAN+U+rVV10 relaxation, 6 runs (18 atoms, spin-polarised): from 17 s (16 k-points, 2 steps) to 1.7 min (16 k-points, 21 steps) on 16 vCPUs, summing to 5.7 min.", "Our DFT code, r²SCAN+U+rVV10 single point with band energies, 3 runs (18 atoms, spin-polarised): from 19 s (18 k-points, bands at 16 k-points) to 66 s (96 k-points, bands at 54 k-points) on 16 vCPUs (Intel Xeon), summing to 1.9 min.", "Our DFT code, r²SCAN+U+rVV10+SOC single point with band energies (18 atoms, 18 k-points, bands at 16 k-points): 82 s on 16 vCPUs (Intel Xeon).", "Together these used 8.4 vCPU-hours."]}}